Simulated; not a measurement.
{"formula": "BiCuOS", "space_group": "C222_1", "property": "electric field gradients and quadrupole couplings", "method": {"name": "r²SCAN", "program": "dft", "known_error": "In our tests on 74 crystals, 83 quadrupole couplings of various elements lay typically 10% from the measured ones, and within 25% four times in five, though small ones can be far off."}, "notes": ["The gradients are for atoms at rest. Vzz is the tensor's principal value of largest size. A coupling is the size of eQVzz/h, for the isotope's tabulated quadrupole moment Q (Stone, IAEA, INDC(NDS)-0833, 2021, and for Bi arXiv:2503.19488). A site's number counts its element's sites in the structure's order. The gradients are calculated with harder PAW data than usual, which can change the gradients at elements other than Bi by about a tenth.", "Spin–orbit coupling is left out, which can move the gradients at and beside Bi. In our tests it moved some heavy elements' by next to nothing, and Bi's in Bi₂Se₃ by over half.", "The remaining notes are on the crystal's structure and ground state.", "r²SCAN puts Cu's and Ag's filled d levels too high, so such a compound's gap is typically 0.6 to 1.1 eV too narrow, and can close.", "With spin–orbit coupling a gap in r²SCAN is usually too narrow, so it needn't be nearer the real one than the gap without."], "values": {"sites": {"Bi": {"Vzz_1e21_V_per_m2": -17.0, "asymmetry": 0.12, "Vzz_axis": "at 33° to its shortest bond (to O)", "isotope": "209Bi", "quadrupole_coupling_size_MHz": 174, "highest_NQR_line_MHz": 28.9}, "Cu1": {"Vzz_1e21_V_per_m2": -9.22, "asymmetry": 0.03, "isotope": "63Cu", "quadrupole_coupling_size_MHz": 49.1, "highest_NQR_line_MHz": 24.5}, "Cu2": {"Vzz_1e21_V_per_m2": -9.1, "asymmetry": 0.4, "isotope": "63Cu", "quadrupole_coupling_size_MHz": 48.4, "highest_NQR_line_MHz": 24.8}, "O1": {"Vzz_1e21_V_per_m2": 0.43, "asymmetry": 0.54, "isotope": "17O", "quadrupole_coupling_size_MHz": 0.267, "highest_NQR_line_MHz": 0.076}, "O2": {"Vzz_1e21_V_per_m2": 0.38, "asymmetry": 0.34, "isotope": "17O", "quadrupole_coupling_size_MHz": 0.233, "highest_NQR_line_MHz": 0.068}, "S": {"Vzz_1e21_V_per_m2": 5.21, "asymmetry": 0.67, "isotope": "33S", "quadrupole_coupling_size_MHz": 8.74, "highest_NQR_line_MHz": 4.69}}}, "structure": {"cell": {"a": 5.57, "b": 19.814, "c": 5.564}, "sites": [["Bi", "8c", 0.2442, 0.1871, 0.4975], ["Cu", "4a", 0.2203, 0, 0], ["Cu", "4b", 0, 0.4225, 0.25], ["O", "4b", 0, 0.2505, 0.25], ["O", "4b", 0, 0.7499, 0.25], ["S", "8c", 0.2323, 0.1072, 0.0135]], "relaxed_in": "r²SCAN", "starting_structure": "a calculated one from the Open Quantum Materials Database"}, "ground_state": {"method": "r²SCAN", "program": "dft", "energy_above_hull_meV_per_atom": 86, "magnetic_order": "none"}, "notes_on_the_results": {"notes": ["Among the atoms of Bi, Vzz lies along 4 different directions.", "By Löwdin's projections, Bi's p orbital along the axis of Vzz holds 0.65 electrons, and the two across it 0.58 each on average. These counts move charge from anions to cations, so they compare only between sites with like neighbours, and to about 0.03 electron. In our tests an imbalance of under 0.2 electron followed the gradient poorly.", "The remaining notes are on the crystal's structure and ground state.", "The crystal's relaxation began in space group P2_1 with 16 atoms in the primitive cell, and ended within 0.03 Å of the higher symmetry of space group C222_1.", "The crystal lies 86 meV per atom above another structure of this formula, one from OQMD in space group P4/nmm."]}, "run_times": {"this_property": ["r²SCAN single point with electric field gradients (16 atoms, 140 k-points, 800 eV cutoff): 50 s on 16 vCPUs (AMD EPYC).", "r²SCAN single point (16 atoms, 140 k-points): 24 s on 16 vCPUs (AMD EPYC).", "Together these used 20 vCPU-minutes."]}}